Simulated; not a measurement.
{"property": "capture of carriers at a defect's level", "host": "zinc-blende GaAs", "formula": "GaAs", "space_group": "F-43m", "defect": "Cu on a site of Ga next to Si on a site of Ga", "symbol": "Cu_Ga–Si_Ga", "level": "(0/-1)", "series": ["Capture at the levels of Cu_Ga–Si_Ga in zinc-blende GaAs", "Capture at the (0/-1) level of Cu_Ga in zinc-blende GaAs, alone and with a neighbouring defect", "Capture at the (0/-1) level of Si_Ga in zinc-blende GaAs, alone and with a neighbouring defect"], "method": "Every value is calculated by DFT, and not measured, in our plane-wave PAW DFT code. Each is under its method's name: the screened hybrid HSE06; DD-r²SCAN, which is r²SCAN with a share of 1/ε∞ = 0.086 of unscreened exact exchange; the middle-range hybrid HISS; or plain r²SCAN, whose gap is too narrow. The cell has 216 sites, on r²SCAN's lattice, with one mean-value k-point and smooth cutoffs centred on 360 eV (HSE06 and HISS) and 450 eV (DD-r²SCAN and r²SCAN). The defect's runs and the band edges take large frozen cores for As. Each charge's start came from a search of many sites, shapes and spins in r²SCAN and HSE06, on an earlier build. HSE06 relaxed those starts. To find two states that a downhill path joins, one charge's structure is then given the other charge and relaxed. Each method relaxed both states at those spins, and followed each along the line through the minima, with closed shells kept unpolarised. Lower electronic states were searched for at both minima's structures, and not at the other points. The points take a looser SCF tolerance than the default, which moved a test's energy by under 0.2 meV. Where the carrier leaves its orbital on the defect, the difference of the two curves is extended as a straight line. Levels have Kumagai and Oba's correction (Phys. Rev. B 89, 195205), and count from that method's own band edges. The ions beyond the cell are added, as a second vibration that a point charge displaces, to the relaxation energies, Huang–Rhys factors, light, barriers and cross-sections. Cross-sections follow Alkauskas, Yan and Van de Walle (Phys. Rev. B 90, 075202), on each method's anharmonic curves. All take HSE06's electron–phonon coupling with the bands within 26 meV of the edge, uncorrected for the cell's charge, and a point charge's Sommerfeld factor at HSE06's harmonic mean mass. That analysis is by our own code. There is no spin–orbit coupling, dispersion term, vibrational entropy or narrowing of the gap by vibrations.", "lab_check": {"result": "This kind missed most of the marks that were set before it was compared with measurements. Only its levels passed. The figures are HSE06's, mostly for Si, Ge and GaN, and no gate oxide or silicon nitride was checked.", "levels": "Passed in HSE06 and DD-r²SCAN, and missed in the other two. 55 of 57 were found, and missed by 0.13 eV on average (10% of the gap), and by up to 0.67. DD-r²SCAN's missed by 0.13, HISS's by 0.18 and r²SCAN's by 0.28. Differences within a host missed by 0.14 eV, which is 90% of their mean size, though those over 0.2 eV had the right sign in 93% of pairs. The only three in oxides (Ga₂O₃ and ZnO) were all about 0.4 eV too shallow (34 to 71% of their depth). HSE06's gaps of GaN and AlN are 8% too narrow, and the other hybrids' 5 to 16% too wide. Oxides' gaps may be further off.", "relaxation_energies": "Missed. 20 were too large by 0.17 eV on average (53% of the measured mean), as an offset and not a factor, and the other hybrids' were larger still. In GaN about 0.07 eV of that comes from how the measured ones are defined. Changes within a host were good to 28%, and those over 0.1 eV had the right sign in 96% of pairs. Ten phonon energies were 37% too low, largely as they leave out the ions beyond the cell.", "light": "Missed. All 16 energies were too low, by 0.45 eV on average (17%; DD-r²SCAN's missed by 12% and HISS's by 11%) and by up to 1.3 in ZnO, though changes over 0.2 eV within a host all had the right sign. Ten widths in GaN were within 11% on average, but their order was unreliable.", "cross_sections": "Missed badly. 30 of 44 got a value. The 16 that release under three times their relaxation energy were off by a median factor of 10, and by up to 10⁵. The other 14 were off by a median factor of about 6,000, and by up to 10¹⁰ or more, nearly all too low, as were all 7 at attractive centres.", "barriers": "Missed. The cross-sections' own had a value for only 11, which missed by 0.02 eV on average, or as much as their size. Of the 16 classical barriers on the curves, 8 were under 0.1 eV, and the rest were 0.12 to 2.3 eV. So a high barrier or a small cross-section here doesn't show that the real capture is slow."}, "known_error": "A random sample, of 69 levels of 25 defects, was repeated in HSE06 in a cell about twice as large, at one k-point. In gaps over 2 eV the levels moved by 0.3% of the gap on average, the relaxation energies by 1.5% of their mean and the barriers by 5% of theirs. In narrower gaps those were 1.3%, 7% and 27%, the last mostly in a few cases. Cross-sections typically moved under twofold, but at worst by over 10⁵ (in Ge). By the later, fuller set of those repeats, about one in nine distances between the minima, and one in seven Huang–Rhys factors, moved by 10% or more. Searching 26 crossings in all coordinates changed their barriers by about 20% of their mean, and lowered 5 by over 0.1 eV. In a small cell, VASP's HSE06 repeated 172 sums of the two relaxation energies to 0.3% of their mean in the wider gaps, and to 0.5% in the narrower. In one more it ended in another electronic state, and was 55% higher. A barrier that rests on an extended curve is rough. Searching 61 defects again, with three times the random moves, found a lower state at 7 of their 183 stable charges (4%).", "definitions": "Q is the mass-weighted distance along the straight line from the higher charge's minimum (x = 0) to the lower's (x = 1). A charge's relaxation energy is its energy at the other's structure above its own minimum. Its phonon energy is from the cell's curvature along Q about that minimum, and its Huang–Rhys factor counts the phonons in its relaxation. A barrier on the curves is the least classical energy at which the two states meet, with the carrier at its band's edge. Tunnelling or a crossing off the line can make a real activation energy far lower, and a repulsive centre's field adds to it. Marcus's is (released − λ)²/4λ, for the mean relaxation energy λ, where the two are within twofold. A capture is inverted if it releases more than the final charge's relaxation energy. Light's energies are vertical ones, between the level and that band's edge. They're given where they lie in the gap and both charges keep the carrier on the defect, and don't show that it glows. A width is at half height, for a Gaussian. It takes one vibration along the line for all those in the cell, and so is narrower than they would give wherever soft and stiff ones both take part. A cross-section is for direct capture by many phonons alone, into one final structure, and is the coefficient over √(3kT/m), with the density-of-states mass. It leaves out capture through excited or hydrogen-like states, other vibrations, Auger capture and light, so a real one can be far larger. The carrier is taken to be in its band, though many oxides trap holes by themselves. A host's atom between the sites, with an empty site beside it, has sometimes just swung aside by about 1 Å, with its bonds whole. A small v is a vacancy.", "notes_with_values_in_HSE06_unless_they_name_another_method": ["Some of these results are doubtful; see the notes after them."], "band_gap_eV": {"HSE06": 1.35, "DD-r²SCAN": 1.35, "HISS": 1.72, "r²SCAN": 0.96}, "level_above_valence_band_eV": {"HSE06": 0.3, "DD-r²SCAN": 0.37, "HISS": 0.36, "r²SCAN": 0.25}, "distance_between_the_minima_u½Å": {"HSE06": 1.93, "DD-r²SCAN": 1.73, "HISS": 2.01, "r²SCAN": 1.49}, "longest_move_of_an_atom_Å": {"HSE06": 0.07, "DD-r²SCAN": 0.06, "HISS": 0.08, "r²SCAN": 0.05}, "part_of_each_relaxation_energy_from_ions_beyond_the_cell_eV": 0.01, "states": [{"charge": 0, "net_spin_μB": 1, "structure_in_HSE06": "One Cu lies on a 4-fold site of Ga, with 4 As at 2.38 to 2.39 Å. One Si lies on a 4-fold site of Ga, with 4 As at 2.36 to 2.40 Å. Those two atoms are 3.97 Å apart.", "relaxation_energy_eV": {"HSE06": 0.09, "DD-r²SCAN": 0.08, "HISS": 0.11, "r²SCAN": 0.06}, "phonon_energy_meV": {"HSE06": 13, "DD-r²SCAN": 14, "HISS": 14, "r²SCAN": 13}, "Huang_Rhys_factor": {"HSE06": 6.1, "DD-r²SCAN": 5.2, "HISS": 7.2, "r²SCAN": 3.9}}, {"charge": -1, "net_spin_μB": 0, "structure_in_HSE06": "One Cu lies on a 4-fold site of Ga, with 4 As at 2.36 to 2.38 Å. One Si lies on a 4-fold site of Ga, with 4 As at 2.36 to 2.40 Å. Those two atoms are 3.95 Å apart.", "relaxation_energy_eV": {"HSE06": 0.1, "DD-r²SCAN": 0.09, "HISS": 0.12, "r²SCAN": 0.07}, "phonon_energy_meV": {"HSE06": 14, "DD-r²SCAN": 15, "HISS": 15, "r²SCAN": 14}, "Huang_Rhys_factor": {"HSE06": 6.6, "DD-r²SCAN": 5.6, "HISS": 7.6, "r²SCAN": 4.2}}], "electron_capture": {"reaction": "Cu_Ga–Si_Ga(0) + e⁻ → Cu_Ga–Si_Ga(-1)", "centre": "neutral", "energy_released_eV": {"HSE06": 1.05, "DD-r²SCAN": 0.98, "HISS": 1.35, "r²SCAN": 0.71}, "barrier_on_the_curves_eV": {"HSE06": 1.73, "DD-r²SCAN": 1.68, "HISS": "over 2.5", "r²SCAN": 1.07}, "Marcus's_barrier_eV": {"HSE06": 2.38, "DD-r²SCAN": 2.34, "HISS": "over 2.5", "r²SCAN": 1.61}, "emitted_light_eV": {"HSE06": 0.95, "DD-r²SCAN": 0.89, "HISS": 1.23, "r²SCAN": 0.64}, "its_width_at_0_K_eV": {"HSE06": 0.1, "DD-r²SCAN": 0.1, "HISS": 0.11, "r²SCAN": 0.09}, "absorbed_light_that_frees_the_carrier_eV": {"HSE06": 1.14, "DD-r²SCAN": 1.06, "HISS": 1.47, "r²SCAN": 0.77}, "doubts_on_the_cross_section": "In HSE06 the capture releases over three times its relaxation energy, where one vibration gives far too little, and other routes usually take over. The coupling along the line is very weak, as it is where symmetry forbids it, so other vibrations, or a band just past the edge, may carry the capture.", "direct_multiphonon_cross_section_at_300_K_cm²": {"HSE06": "under 1e-24", "DD-r²SCAN": "under 1e-24", "HISS": "under 1e-24", "r²SCAN": "under 1e-24"}, "in_HSE06": {"coupling_eV_per_u½Å": 0.0002, "coupling_taken_at": "Cu_Ga–Si_Ga(-1)", "Sommerfeld_factor_at_300_K": 1.0}}, "hole_capture": {"reaction": "Cu_Ga–Si_Ga(-1) + h⁺ → Cu_Ga–Si_Ga(0)", "centre": "attractive", "energy_released_eV": {"HSE06": 0.3, "DD-r²SCAN": 0.37, "HISS": 0.36, "r²SCAN": 0.25}, "barrier_rests_on_an_extended_curve_in": "HSE06, DD-r²SCAN, HISS and r²SCAN", "barrier_on_the_curves_eV": {"HSE06": 0.15, "DD-r²SCAN": 0.31, "HISS": 0.17, "r²SCAN": 0.16}, "Marcus's_barrier_eV": {"HSE06": 0.11, "DD-r²SCAN": 0.24, "HISS": 0.13, "r²SCAN": 0.12}, "emitted_light_eV": {"HSE06": 0.21, "DD-r²SCAN": 0.29, "HISS": 0.25, "r²SCAN": 0.18}, "its_width_at_0_K_eV": {"HSE06": 0.09, "DD-r²SCAN": 0.09, "HISS": 0.1, "r²SCAN": 0.08}, "absorbed_light_that_frees_the_carrier_eV": {"HSE06": 0.4, "DD-r²SCAN": 0.46, "HISS": 0.49, "r²SCAN": 0.31}, "doubts_on_the_cross_section": "In HSE06 the capture releases over three times its relaxation energy, where one vibration gives far too little, and other routes usually take over. An attractive centre often captures much faster through its hydrogen-like states.", "direct_multiphonon_cross_section_at_300_K_cm²": {"HSE06": 5e-15, "DD-r²SCAN": 1.1e-16, "HISS": 2.8e-15, "r²SCAN": 4.6e-15}, "its_range_among_the_hybrids_in_decades": 1.7, "in_HSE06": {"coupling_eV_per_u½Å": 0.024, "coupling_taken_at": "Cu_Ga–Si_Ga(0)", "Sommerfeld_factor_at_300_K": 4.5, "coefficient_at_300_K_cm³_per_s": 7.7e-08, "cross_section_cm²": {"150 K": 1e-15, "450 K": 1.2e-14}, "its_activation_energy_near_300_K_eV": 0.06}}, "agreement_between_methods": {"the_level_lies": {"in the gap's lower half": "HSE06, DD-r²SCAN, HISS and r²SCAN"}, "the_lower_barrier_on_the_curves_is": {"the hole's": "HSE06, DD-r²SCAN, HISS and r²SCAN"}, "the_electron's_capture_is": {"inverted": "HSE06, DD-r²SCAN, HISS and r²SCAN"}, "the_hole's_capture_is": {"inverted": "HSE06, DD-r²SCAN, HISS and r²SCAN"}, "range_of_λ_among_the_hybrids_as_percent_of_its_mean": 31}, "atoms_in_HSE06": {"orbital_that_takes_the_carrier": "By Löwdin's projections at x = 0.5 and one k-point, which can make like atoms differ, it has 18% on As4 (mostly p), 15% on As3 (mostly p) and 15% on Cu1 (mostly d), and 19% on the half of the atoms that is furthest from the defect.", "bonds_and_near_distances_that_change_most_Å_from_0_to_-1": ["Ga1–As3 2.463 → 2.415", "Ga2–As4 2.462 → 2.415", "As4–Cu1 2.386 → 2.363", "Ga2–As9 2.478 → 2.458", "Ga1–As8 2.478 → 2.458", "Ga3–As9 2.463 → 2.444"], "columns": "atom | place at x = 0, in Å from the defect's middle | move to x = 1, in Å | moments at x = 0 and 1, in μB | Bader charges likewise", "nearest_atoms": ["Cu1 | -1.40 1.40 0.01 | 0.01 0.00 0.02 | 0.21 0.00 | 0.23 0.18", "Si1 | 1.40 -1.40 -0.01 | -0.01 0.01 -0.01 | 0.00 0.00 | 1.24 1.22", "As1 | 0.01 0.00 -1.31 | -0.02 0.01 0.01 | 0.02 0.00 | -0.78 -0.74", "As2 | -2.78 2.79 -1.34 | 0.01 -0.02 0.01 | 0.02 0.00 | -0.74 -0.71", "As3 | -2.78 0.09 1.45 | -0.03 -0.02 -0.06 | 0.14 0.00 | -0.67 -0.71", "As4 | -0.09 2.78 1.45 | 0.02 0.02 -0.06 | 0.16 0.00 | -0.66 -0.71", "As5 | 2.81 -2.80 -1.35 | 0.00 0.00 0.00 | 0.00 0.00 | -0.90 -0.90", "As6 | 2.78 -0.03 1.41 | -0.01 0.01 0.00 | 0.00 0.00 | -0.88 -0.88", "As7 | 0.04 -2.77 1.41 | -0.01 0.01 0.00 | 0.00 0.00 | -0.88 -0.88", "Ga1 | -4.21 -1.35 0.05 | -0.03 -0.03 0.04 | 0.02 0.00 | 0.80 0.81", "Ga2 | 1.35 4.21 0.04 | 0.03 0.03 0.05 | 0.02 0.00 | 0.80 0.81", "As8 | -5.65 -2.80 1.44 | -0.03 -0.03 0.00 | 0.03 0.00 | -0.80 -0.82", "As9 | 2.80 5.65 1.44 | 0.03 0.03 0.01 | 0.04 0.00 | -0.80 -0.82", "Ga3 | 4.23 7.08 0.03 | 0.02 0.02 0.01 | 0.01 0.00 | 0.81 0.81"]}, "curves_in_HSE06": {"columns": "x | Q in u½Å | the cell's energy in eV above its own minimum, of Cu_Ga–Si_Ga(0) | of Cu_Ga–Si_Ga(-1). Brackets mark a point that the curve leaves out, as one charge's electrons are changing their state there or before it, and a dash one that wasn't obtained.", "points": ["-5.85 | -11.31 | 2.581 | 3.767", "-4.24 | -8.20 | 1.389 | 2.271", "-2.77 | -5.35 | 0.599 | 1.199", "-1.36 | -2.63 | 0.144 | 0.478", "0.00 | 0.00 | 0.000 | 0.087", "0.25 | 0.48 | 0.005 | 0.049", "0.50 | 0.97 | 0.019 | 0.022", "0.75 | 1.45 | 0.042 | 0.005", "1.00 | 1.93 | 0.074 | 0.000", "2.27 | 4.38 | (0.296) | 0.140", "3.63 | 7.01 | – | 0.598", "5.03 | 9.72 | – | 1.392", "6.54 | 12.64 | – | 2.585"]}, "host_crystal": {"primitive_cell_Å": ["2.8340 -2.8341 0.0000", "-2.8340 0.0000 -2.8340", "2.8340 2.8341 0.0000"], "supercell_matrix": [[3, 6, 3], [3, 0, 3], [3, 0, -3]], "nearest_image_Å": 17, "means_over_directions_in_r²SCAN": {"optical_permittivity": 11.67, "static_permittivity": 13.6, "mean_longitudinal_optical_phonon_meV": 36}, "masses_of_one_band_and_valley_in_HSE06": {"electron": {"density_of_states": 0.061, "harmonic_mean": 0.061}, "hole": {"density_of_states": 0.58, "harmonic_mean": 0.13}}}, "notes_on_the_results": {"notes_with_values_in_HSE06_unless_they_name_another_method": ["In r²SCAN part of the carrier's orbital lies far from the defect's middle, so its values may depend on the cell's size.", "In this host bonds that should be equal can come out slightly unequal. "]}, "run_times": ["HSE06 relaxation and search for lower electronic states in our DFT code, 3 runs (216 atoms): 34 to 51 s each on one H100.", "HSE06 in our DFT code: both charges' relaxations, the points of both curves, and the searches for lower electronic states (216 atoms): 356 s on one H100.", "HSE06 relaxation of the perfect supercell, and band edges in the primitive cell, in our DFT code (216 atoms): 17 s on one H200.", "HSE06 electron–phonon couplings with the band edges in our DFT code (216 atoms): 268 s on one H100.", "DD-r²SCAN in our DFT code: both charges' relaxations, the points of both curves, and the searches for lower electronic states (216 atoms): 431 s on one H100.", "DD-r²SCAN relaxation of the perfect supercell, and band edges in the primitive cell, in our DFT code (216 atoms): 23 s on one H100.", "HISS in our DFT code: both charges' relaxations, the points of both curves, and the searches for lower electronic states (216 atoms): 448 s on one H100.", "HISS relaxation of the perfect supercell, and band edges in the primitive cell, in our DFT code (216 atoms): 28 s on one H200.", "r²SCAN in our DFT code: both charges' relaxations, the points of both curves, and the searches for lower electronic states (216 atoms): 2,280 s on 32 vCPUs (Intel Xeon 6975P-C).", "r²SCAN relaxation of the perfect supercell, and band edges in the primitive cell, in our DFT code (216 atoms): 41 s on 32 vCPUs (AMD EPYC)."]}